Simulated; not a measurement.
{"formula": "RbTbSe2", "space_group": "R-3m", "property": "the gap in a hybrid whose share of exact exchange follows the crystal's screening", "method": {"name": "a dielectric-dependent hybrid, starting from the crystal as relaxed in r²SCAN+rVV10", "program": "dft", "run_in": "DD-r²SCANH", "in_general": "DD-r²SCANH is r²SCAN with a share 1/ε∞ of exact exchange at every range. Elements beyond Ni bring spin–orbit coupling, except beside some lanthanides. Zero-point motion, narrowing wide gaps by up to 1 eV, is omitted. Allowing for both, over 39 solids (Riemelmoser et al., 2026, Nat. Commun. 17, 8323) its mean error was 0.1 eV for gaps under 4.5 eV and 0.4 above. HSE06 rivals it only below 2 eV. The DFT code gives the permittivity and the levels, and our own scripts find the band edges among them.", "caveats": ["This hybrid has no fitted number, but its authors chose r²SCAN as its base by agreement with measured band gaps, and this crystal may have been among those compared.", "Our PAW files hold the 4f electrons of Tb in the core, as those of a trivalent ion, so its 4f moments and levels are left out unless a method treats that shell by name."]}, "notes": ["The 4f electrons of Tb are held in the core, so this is the gap between the other bands, and any 4f level inside it is missed. The hybrid's stated error wasn't measured on such crystals.", "The DFT code can't include spin–orbit coupling with that core."], "values": {"band_gap_by_DD-r²SCANH_in_eV": 3.33, "excess_of_the_least_direct_gap_over_the_band_gap_by_DD-r²SCANH_in_eV": 0.82, "electronic_permittivity_by_r²SCAN": 5.02}, "structure": {"cell": {"a": 4.207, "c": 23.691}, "sites": [["Rb", "3a", 0, 0, 0], ["Tb", "3b", 0, 0, 0.5], ["Se", "6c", 0, 0, 0.2327]], "relaxed_in": "r²SCAN+rVV10", "starting_structure": "a measured one from the Crystallography Open Database"}, "notes_on_the_results": {"notes": ["The DFT code calculated the crystal as relaxed in r²SCAN+rVV10, with no atom moved, in the dielectric-dependent hybrid DD-r²SCANH, which here is r²SCAN with 19.9% exact exchange at every range.", "That share is the inverse of the electronic permittivity, which by perturbation theory in r²SCAN is 5.02, the mean of the principal values 4.22, 5.42 and 5.42.", "Band gap in DD-r²SCANH, without spin–orbit coupling: 3.33 eV, indirect, from Γ to the zone-boundary point k = (0, 0.5, 1). The least direct gap is 4.15 eV, at the zone-boundary point k = (0, 0.5, 1). Here k is in the reciprocal axes of the conventional cell."]}, "run_times": {"this_calculation": ["r²SCAN DFPT permittivity and Born charges with their ground state (4 atoms, 196 k-points, 256-point k-mesh for the field's response in a reduced basis): 2.4 min on 4 vCPUs (AMD EPYC).", "r²SCAN-based global hybrid single point with band energies (4 atoms, 100 k-points, bands at 2 k-points): 85 s on 16 vCPUs (Intel Xeon).", "Together these used 32 vCPU-minutes."]}}